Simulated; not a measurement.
{"formula": "MgNb4Ru5", "space_group": "P4/mmm", "property": "optical response and colour of a metal", "method": {"name": "r²SCAN", "program": "dft", "known_error": "In our tests on 21 metals, its reflectance near 633 nm missed the measured one by 4 percentage points in the median, but by 19 to 28 in copper, TiN and AuAl₂, and in an earlier test by 38 in VN."}, "notes": ["The spectrum is that of independent particles, without local fields or spin–orbit coupling. The free electrons' damping isn't calculated, but taken as 0.1 eV. The transitions between bands are smeared by 0.1 eV, and their lifetimes, which would smooth peaks and dips, are left out.", "A reflectance is a flat surface's at normal incidence, and the colour is that of its mirror reflection in daylight. They and ε are means over polarisations. The film is free-standing and has that mean ε, and the sunlight is AM1.5G. The sphere is far smaller than the wavelength, and a value for a range is a mean over photon energy. The dip is the lowest clear local minimum from 390 to 750 nm, and its place is only rough.", "These are the figures of the magnetic order that is given, and can change much with that order. The plasma energy and colour can be far off if the moments are false.", "The lowest plasmon is taken as the first energy at which ε₁ rises through zero with an ε₂ under 2, or under 5 if that zero is sharp. The strongest peak of energy loss can lie far higher. Over 8 eV ε₁ often grazes zero, so the plasmon can be many eV wide, and another zero could have counted. Its energy hasn't been tested against measurement.", "The remaining notes are on the crystal's structure and ground state.", "r²SCAN can give a metal moments that are too large, or that the real one lacks, and can choose the wrong order."], "caution": "The crystal's structure or ground state is in some doubt; see the notes after the results.", "structure": {"cell": {"a": 3.161, "c": 15.715}, "sites": [["Mg", "1a", 0, 0, 0], ["Nb", "2g", 0, 0, 0.1951], ["Nb", "2g", 0, 0, 0.3996], ["Ru", "1d", 0.5, 0.5, 0.5], ["Ru", "2h", 0.5, 0.5, 0.1073], ["Ru", "2h", 0.5, 0.5, 0.3003]], "relaxed_in": "r²SCAN", "starting_structure": "a calculated one from the Alexandria database"}, "values": {"unscreened_plasma_energy_of_free_electrons_eV": 3.74, "least_unscreened_plasma_energy_over_polarisations_eV": 1.66, "polarisation_of_plasmon_and_onset": "across c", "lowest_plasmon_eV": 12.19, "interband_onset_eV": null, "reflectance_percent": {"450 nm": 61, "550 nm": 59, "633 nm": 54, "650 nm": 53}, "permittivity_at_633_nm": {"ε1": 18, "ε2": 28}, "dip_in_reflectance": {"wavelength_nm": 740, "reflectance_percent": 52}, "interband_ε2": {"0.5 eV": 72, "0.75 eV": 56, "1 eV": 34, "1.25 eV": 29, "1.5 eV": 25, "2 eV": 29, "3 eV": 28, "5 eV": 16}, "colour_CIELAB": {"L*": 81, "a*": -2, "b*": -2, "C*": 3}, "sunlight_absorbed_by_an_opaque_piece_percent": 41, "daylight_through_a_10_nm_film_percent": 12, "width_of_hyperbolic_range_eV": 0.0, "absorption_of_a_small_sphere_in_water_um2_per_um3": {"400 to 700 nm": 7.3, "700 to 1350 nm": 4.3}, "mean_interband_ε2_from_800_to_2500_nm": 41}, "ground_state": {"method": "r²SCAN", "program": "dft", "energy_above_hull_meV_per_atom": 52, "magnetic_order": "ferromagnetic", "kind_of_order_is_decided_in_this_method": false}, "notes_on_the_results": {"notes": ["The free electrons' plasma energy is 3.74 eV (4.4 across c and 1.7 along c). The plasmon is given for light polarised across c, where the crystal conducts best. That polarisation's ε₁ first rises through zero at 1.11 eV, but with an ε₂ of 27 that is too damped to count as a plasmon. The lowest zero that is sharp, or has little loss, is the plasmon at 12.19 eV.", "Up to 8 eV, the mean ε₂ of the transitions between bands has a local peak of 35 at 2.3 eV. For light polarised across c, the ε₂ of the transitions between bands is already over 1 at 0.3 eV, the lowest energy that is looked at, so no onset is given. A clear window, in which it stays under 1 just above the plasmon, is looked for only where the plasmon lies under 5 eV.", "The absorption of a small sphere of it in water has no strong, clear peak between 0.5 and 5 eV, but rises to 34 μm² per μm³ by 5 eV. The sphere's plasmon needs ε₁ near −3.5 and a small ε₂.", "From 0.3 eV, the lowest energy that is looked at, to 0.79 eV, ε₁ is negative for one polarisation and positive for another, and that is the widest of several such stretches. But to count as hyperbolic it has to be larger in size than ε₂ in both, and no such range is 0.05 eV wide. Within that stretch it comes nearest at 0.45 eV, where ε is −90 + 95i across c and 56 + 88i along c.", "The remaining notes are on the crystal's structure and ground state.", "The magnetic order is undecided, since the lowest states are too close to rank with confidence.", "The ground state leaves out spin–orbit coupling, which is strong on Ru, and can change or remove the moments, and with them the order and any gap."]}, "run_times": {"this_property": ["r²SCAN single point with independent-particle optics (10 atoms, 576 k-points, 288-point k-mesh for the optics, 166 bands, k·p interpolation between the k-points, spin-polarised): 80 s on 16 vCPUs (AMD EPYC)."]}}